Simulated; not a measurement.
{"material": "amorphous SiO₂/largely crystalline HfO₂ with an oxide layer of 75% Ca and 25% Na", "family": "dipole layers between amorphous silica and largely crystalline hafnia", "design": {"dopant": "Ca", "codopant": "Na", "share": 25}, "added_cations_1e14_per_cm2": {"Ca": 5.44, "Na": 1.81}, "method": "Learned potentials made this structure. NEP89 quenched the two films, and PET-MAD relaxed them, and then, with every mass set to 25 u, melted the middle of the stack at 5000 K, held it at 3200 K for 4.5 ps, cooled it to 1400 K in 9 ps and then to 100 K, and relaxed it. r²SCAN at 500 eV (PAW, Γ point, dipole correction) then relaxed it for up to 12 steps, towards 0.12 eV/Å. Atoms tagged 0 stayed where the potentials put them, and those tagged 2 moved as one body. The undoped stacks' and crystalline oxides' values were calculated beforehand in the DFT code, with the same PAW files. A threshold shift is the vacuum step of a blank, which is the same stack with a layer of HfO₂, less this stack's.", "check_against_measurements": "This method missed its check: for six elements, differences between mean shifts were 0.32 V off, where 0.25 was allowed and predicting no change gives 0.44. That supports a large change's direction, and not its size. The other quantities are unchecked. No measured shift was compared for Ca. No measured shift was compared for Na.", "limits": "There is no silicon channel, gate metal or fixed charge, and the layer was put at the interface by hand. The potentials have no explicit long-range electrostatics. PET-MAD's energies favour large dipoles more than r²SCAN's do, so it probably exaggerates differences between layers. The slab's free faces can set its gap. The melt's height is fixed by an assumed volume for each oxide, which the added thickness mostly repeats.", "note": "This is one small glass. Its step scatters from glass to glass by 0.6 to 1.2 V, depending on the layer, so only the mean of many is a prediction. A state's shares are as the DFT code divides it among the atoms, and another division would give other shares.", "zero_of_the_shifts": "The blank only adds HfO₂ to HfO₂, which should shift nothing, yet its vacuum step lies 0.26 ± 0.05 V from that of the stack with no layer, for an unknown cause. So the zero of these shifts is unsure by about that much, and those from the blank were mostly more negative than the measured ones.", "threshold_shift_of_all_cells_V": {"mean": -1.138, "standard_error": 0.086, "cells": 128, "mean_from_the_stack_with_no_layer": -0.874}, "r2SCAN": {"vacuum_step_hafnia_less_silica_eV": 0.588, "slab_gap_eV": 3.478, "highest_filled_state_shares": {"Si": 0.0, "O": 0.95, "Hf": 0.05, "Ca": 0.0, "Na": 0.0}, "lowest_empty_state_shares": {"Si": 0.29, "O": 0.67, "Hf": 0.0, "Ca": 0.04, "Na": 0.01}, "threshold_shift_V": -2.371, "largest_force_left_eV_per_angstrom": 0.094, "dopants": {"Ca": {"effective_coordination_number": 4.32, "oxygen_bond_angstrom": 2.288, "share_of_its_oxygens_on_Si": 0.47, "share_of_its_oxygens_on_Hf": 0.58}, "Na": {"effective_coordination_number": 4.62, "oxygen_bond_angstrom": 2.419, "share_of_its_oxygens_on_Si": 0.78, "share_of_its_oxygens_on_Hf": 0.33}}, "Si_O_Si_bridges": 43, "oxygens_on_one_Si": 10, "O_O_bonds": 0}, "structure_from_the_learned_potentials": {"cell_angstrom": [10.5, 10.5, 29.0], "elements": "Si Si Si O O Si O Si O O O O O Si O Si O Si O O O Si O O Si O O O O O Si Si Si O Si Si O Si O O O O Si O Si O O O O O Si Si O O O Si Si O O O Si O O Si O O O O O O O O O O Hf O Hf Hf Hf O O Hf O O O O O O Hf Hf O Hf Hf O O Hf Hf O O Hf Hf Hf O O O Hf O Hf O Hf Hf O O O O O Hf O O Hf O O O O O O O O O O Hf O O O O O Hf O O Hf O O O Hf Ca O Na O Ca Ca O O Ca Ca O O Na O Ca", "tags": "011111111000010101011101111100100011001111100111110000000001000010010111211122221121122112212122121221212111221211121122111121211211222121222221111111111111111", "positions_angstrom": [[6.223, 4.49, 6.756], [6.043, 4.561, 9.824], [8.213, 2.586, 10.871], [4.017, 8.465, 13.287], [10.389, 6.001, 11.859], [1.256, 5.713, 11.005], [0.942, 4.892, 9.656], [9.908, 5.809, 16.252], [10.434, 8.593, 11.441], [4.187, 0.811, 6.106], [7.568, 8.087, 6.208], [6.368, 3.982, 8.284], [7.666, 4.291, 6.009], [5.467, 5.019, 14.483], [9.73, 7.758, 7.689], [4.558, 1.441, 12.24], [4.166, 2.169, 8.3], [7.23, 2.496, 13.582], [9.373, 4.705, 7.943], [8.433, 2.66, 12.474], [1.623, 9.302, 13.85], [2.869, 9.514, 12.886], [4.89, 8.663, 6.561], [9.959, 6.179, 17.883], [9.414, 7.326, 11.634], [6.396, 6.113, 10.384], [8.73, 7.101, 10.142], [6.768, 8.986, 10.715], [3.679, 10.112, 8.4], [10.27, 10.38, 7.416], [7.259, 10.277, 9.683], [9.988, 9.17, 8.43], [6.169, 7.696, 7.017], [6.127, 0.39, 8.581], [7.186, 7.508, 9.973], [3.85, 4.421, 11.886], [9.416, 6.224, 5.659], [9.2, 7.764, 6.154], [9.496, 3.162, 10.094], [2.309, 4.872, 11.87], [4.68, 4.544, 15.781], [3.566, 0.521, 13.113], [1.337, 8.622, 10.58], [8.571, 9.499, 9.107], [10.389, 3.931, 8.956], [6.179, 6.459, 14.607], [7.822, 1.056, 10.495], [6.913, 3.534, 10.695], [1.93, 7.11, 10.571], [7.844, 1.85, 14.869], [9.216, 4.729, 6.313], [3.746, 9.859, 6.779], [6.428, 7.874, 8.64], [5.076, 3.48, 6.151], [2.205, 9.547, 6.239], [0.645, 10.102, 6.083], [0.906, 2.618, 6.414], [0.977, 9.071, 9.05], [0.717, 1.18, 5.611], [4.51, 4.489, 10.384], [3.995, 2.358, 6.68], [5.842, 6.102, 6.718], [2.51, 2.918, 6.288], [4.596, 0.791, 9.062], [4.632, 0.961, 10.678], [0.59, 2.769, 8.034], [10.373, 3.712, 5.737], [2.426, 9.556, 11.292], [10.183, 8.895, 5.388], [8.239, 7.44, 12.682], [6.022, 1.49, 12.987], [3.895, 2.897, 12.368], [9.796, 4.566, 21.79], [1.197, 10.282, 16.253], [7.974, 4.635, 18.293], [2.798, 3.392, 17.71], [1.047, 0.431, 22.083], [6.296, 8.34, 23.18], [2.792, 3.093, 23.182], [6.296, 9.814, 21.79], [4.576, 5.909, 19.85], [9.793, 2.126, 19.52], [6.296, 1.841, 21.597], [0.994, 0.717, 19.943], [4.311, 10.204, 16.148], [4.544, 1.796, 23.555], [1.046, 1.802, 23.555], [4.607, 0.707, 19.931], [6.304, 2.073, 19.451], [9.796, 3.095, 23.182], [2.797, 9.816, 21.796], [9.858, 7.424, 19.509], [6.293, 3.092, 23.182], [0.671, 4.822, 16.123], [1.046, 7.05, 23.556], [9.799, 8.344, 23.184], [4.545, 9.928, 18.239], [2.796, 1.844, 21.597], [4.529, 8.462, 19.73], [4.546, 0.43, 22.082], [4.544, 5.678, 22.075], [8.099, 9.935, 18.185], [6.299, 7.09, 21.593], [6.239, 8.687, 17.876], [8.042, 1.797, 23.553], [1.034, 9.988, 18.251], [6.319, 6.029, 17.889], [2.838, 2.15, 19.511], [8.047, 7.047, 23.549], [1.045, 5.683, 22.079], [6.249, 7.336, 19.476], [1.042, 4.244, 23.608], [8.025, 0.684, 19.931], [8.002, 3.199, 19.778], [4.61, 5.306, 13.022], [4.544, 4.238, 23.603], [1.184, 4.647, 18.191], [1.07, 5.92, 19.889], [9.802, 1.846, 21.598], [2.797, 8.342, 23.182], [2.828, 0.756, 18.106], [6.598, 3.966, 13.876], [8.03, 9.587, 16.119], [9.723, 0.858, 17.955], [8.044, 4.239, 23.604], [8.08, 5.931, 19.889], [9.798, 9.816, 21.795], [8.045, 8.441, 19.635], [9.784, 3.616, 18.082], [6.295, 4.563, 21.79], [2.82, 7.302, 19.453], [1.125, 3.225, 19.686], [4.547, 7.045, 23.549], [2.795, 7.093, 21.595], [9.806, 7.096, 21.596], [6.365, 3.479, 17.861], [8.045, 5.678, 22.078], [2.794, 8.698, 17.892], [2.793, 4.566, 21.793], [8.046, 0.428, 22.082], [4.548, 9.486, 23.607], [8.044, 9.488, 23.608], [1.048, 9.492, 23.612], [4.576, 4.652, 17.983], [6.355, 0.405, 15.613], [4.555, 3.254, 19.55], [8.488, 5.492, 13.831], [8.437, 5.07, 16.213], [5.824, 7.455, 12.663], [10.081, 9.286, 15.066], [2.859, 5.956, 17.904], [1.095, 8.463, 19.745], [7.346, 7.377, 16.219], [2.76, 1.335, 15.982], [9.86, 8.809, 17.949], [6.324, 0.733, 17.901], [9.467, 2.518, 16.172], [9.755, 7.091, 15.318], [2.902, 8.517, 15.621]]}, "structure_after_r2SCAN": {"cell_angstrom": [10.5, 10.5, 29.0], "elements": "Si Si Si O O Si O Si O O O O O Si O Si O Si O O O Si O O Si O O O O O Si Si Si O Si Si O Si O O O O Si O Si O O O O O Si Si O O O Si Si O O O Si O O Si O O O O O O O O O O Hf O Hf Hf Hf O O Hf O O O O O O Hf Hf O Hf Hf O O Hf Hf O O Hf Hf Hf O O O Hf O Hf O Hf Hf O O O O O Hf O O Hf O O O O O O O O O O Hf O O O O O Hf O O Hf O O O Hf Ca O Na O Ca Ca O O Ca Ca O O Na O Ca", "tags": "011111111000010101011101111100100011001111100111110000000001000010010111211122221121122112212122121221212111221211121122111121211211222121222221111111111111111", "positions_angstrom": [[6.223, 4.49, 6.756], [6.087, 4.528, 9.851], [8.28, 2.55, 10.87], [4.407, 8.3, 12.904], [10.464, 5.889, 11.76], [1.36, 5.659, 10.946], [1.027, 4.833, 9.6], [10.456, 5.029, 16.106], [10.475, 8.494, 11.434], [4.187, 0.811, 6.106], [7.568, 8.087, 6.208], [6.368, 3.982, 8.284], [7.666, 4.291, 6.009], [5.652, 4.666, 14.545], [9.73, 7.758, 7.689], [4.552, 1.308, 12.25], [4.166, 2.169, 8.3], [7.341, 2.296, 13.563], [9.373, 4.705, 7.943], [8.558, 2.52, 12.454], [1.978, 8.668, 13.7], [3.115, 9.227, 12.754], [4.89, 8.663, 6.561], [10.406, 5.394, 17.738], [9.474, 7.213, 11.64], [6.375, 6.102, 10.377], [8.7, 7.08, 10.18], [6.802, 8.985, 10.722], [3.679, 10.112, 8.4], [10.27, 10.38, 7.416], [7.255, 10.266, 9.686], [9.988, 9.17, 8.43], [6.169, 7.696, 7.017], [6.127, 0.39, 8.581], [7.164, 7.513, 9.988], [3.888, 4.234, 11.941], [9.416, 6.224, 5.659], [9.2, 7.764, 6.154], [9.559, 3.142, 10.1], [2.41, 4.867, 11.856], [5.034, 3.889, 15.77], [3.68, 0.277, 13.143], [1.371, 8.573, 10.563], [8.571, 9.499, 9.107], [10.389, 3.931, 8.956], [6.131, 6.185, 14.812], [7.84, 1.06, 10.44], [7.052, 3.58, 10.698], [1.97, 7.066, 10.472], [7.943, 1.48, 14.748], [9.216, 4.729, 6.313], [3.746, 9.859, 6.779], [6.428, 7.874, 8.64], [5.076, 3.48, 6.151], [2.205, 9.547, 6.239], [0.645, 10.102, 6.083], [0.906, 2.618, 6.414], [0.977, 9.071, 9.05], [0.717, 1.18, 5.611], [4.589, 4.338, 10.456], [3.995, 2.358, 6.68], [5.842, 6.102, 6.718], [2.51, 2.918, 6.288], [4.596, 0.791, 9.062], [4.626, 0.889, 10.668], [0.59, 2.769, 8.034], [10.373, 3.712, 5.737], [2.494, 9.493, 11.233], [10.183, 8.895, 5.388], [8.393, 7.193, 12.789], [6.046, 1.497, 12.869], [3.731, 2.69, 12.338], [10.44, 3.779, 21.674], [1.909, 9.538, 16.162], [8.606, 3.872, 18.182], [3.4, 2.59, 17.611], [1.691, -0.356, 21.968], [6.94, 7.553, 23.064], [3.436, 2.306, 23.067], [6.94, 9.026, 21.675], [5.232, 5.14, 19.736], [10.425, 1.349, 19.394], [6.94, 1.054, 21.482], [1.628, -0.057, 19.826], [4.942, 9.541, 16.042], [5.188, 1.01, 23.44], [1.69, 1.014, 23.44], [5.263, -0.074, 19.817], [6.932, 1.314, 19.35], [10.44, 2.308, 23.067], [3.441, 9.029, 21.681], [10.491, 6.636, 19.384], [6.937, 2.305, 23.066], [1.288, 4.133, 16.01], [1.69, 6.262, 23.44], [10.443, 7.557, 23.069], [5.188, 9.16, 18.141], [3.44, 1.057, 21.481], [5.166, 7.688, 19.612], [5.19, -0.357, 21.966], [5.188, 4.891, 21.96], [8.747, 9.175, 18.097], [6.943, 6.303, 21.478], [6.899, 7.934, 17.781], [8.686, 1.01, 23.438], [1.693, 9.212, 18.149], [6.968, 5.271, 17.772], [3.452, 1.375, 19.425], [8.691, 6.26, 23.433], [1.689, 4.896, 21.964], [6.904, 6.567, 19.371], [1.686, 3.457, 23.493], [8.676, -0.083, 19.809], [8.64, 2.437, 19.651], [4.726, 4.968, 13.122], [5.188, 3.451, 23.488], [1.795, 3.863, 18.065], [1.643, 5.15, 19.74], [10.446, 1.059, 21.483], [3.441, 7.555, 23.067], [3.473, -0.033, 18.038], [6.9, 3.838, 13.844], [8.637, 8.903, 16.004], [10.37, 0.072, 17.828], [8.688, 3.452, 23.489], [8.707, 5.158, 19.784], [10.442, 9.029, 21.68], [8.704, 7.677, 19.525], [10.406, 2.815, 17.924], [6.939, 3.776, 21.675], [3.453, 6.538, 19.339], [1.737, 2.459, 19.578], [5.191, 6.258, 23.433], [3.439, 6.306, 21.48], [10.45, 6.308, 21.481], [6.965, 2.723, 17.764], [8.689, 4.891, 21.962], [3.459, 7.909, 17.743], [3.437, 3.779, 21.678], [8.69, -0.359, 21.967], [5.192, 8.7, 23.492], [8.688, 8.701, 23.492], [1.692, 8.705, 23.497], [5.191, 3.9, 17.951], [6.964, -0.295, 15.545], [5.166, 2.48, 19.474], [9.125, 4.904, 13.568], [9.024, 4.228, 16.007], [6.093, 7.042, 12.773], [10.683, 8.52, 15.167], [3.461, 5.156, 17.855], [1.737, 7.69, 19.614], [7.901, 6.666, 16.099], [3.378, 0.728, 15.973], [10.514, 8.02, 17.783], [6.975, -0.025, 17.801], [9.793, 1.875, 15.969], [10.265, 6.307, 15.162], [3.522, 7.952, 15.436]]}, "run_times": ["melt and quench of 2 cells with the learned potential PET-MAD, 64 runs (159 atoms): 2,047 to 5,089 s each on 4 vCPUs (AMD EPYC, Intel Xeon).", "r²SCAN relaxation, 128 runs (159 atoms): 94 to 1,174 s each on 16 vCPUs (AMD EPYC, Intel Xeon).", "HSE06 single point, 4 runs (159 atoms): 416 to 817 s each on 16 vCPUs (AMD EPYC, Intel Xeon)."]}